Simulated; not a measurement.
{"material": "amorphous Y₂O₃ on SiGe", "family": "amorphous insulators on silicon, germanium and other cubic channels", "design": {"channel": "SiGe", "host": "Y", "guest": null, "share": 0.3, "nitrogen": 0}, "what": "one periodic stack of amorphous Y₂O₃ and SiGe(001), with two interfaces", "formula": "Y46Ge44O85Si44", "method": "A stack is periodic, with two abrupt interfaces on SiGe(001), and has no native oxide, interlayer, hydrogen or fixed charge. The insulator has just enough extra anions to take the electrons of the faces' cut bonds. The channel is an unstrained, ordered cell of eight atoms, and not a random alloy. The insulator was melted and quenched between the faces by the learned potential PET-MAD, with every mass set to 25 u, under restraints that keep the channel whole, its back bonds free of anions, the anions apart and the film unpolarised. Then r²SCAN relaxed it for up to about eight steps at one k-point, with the channel's inner planes held, and lined up the two sides by the potentials at their atoms. The insulator's edges are medians over 6 cells of the glass alone, which PET-MAD quenched and r²SCAN relaxed. They are from PBE0 with 1/ε∞ of exact exchange, in one snapshot of PET-MAD's zero-point and 300 K vibrations. The channel's edges are HSE06's at r²SCAN's lattice, with the valence edge raised as spin–orbit coupling raises r²SCAN's. The code is our DFT code, but for the channel's lattice and spin–orbit shift and the glass's ε∞, which are VASP's.", "check_against_measurements": {"summary": "This method failed its check, against internal photoemission from one group on 12 channels and photoemission from seven groups on silicon. Between channels, a change in the insulator's conduction edge over the channel's valence edge was 0.68 eV off (root mean square), where 0.5 was allowed and predicting no change gives 0.70. A change of insulator was 0.69 eV off for electrons, against 0.64, and 0.87 for holes, against 0.92. Without silica, both were about twice as far off as predicting no change. Against internal photoemission, the conduction edges of insulators other than silica lay 0.5 eV too low on silicon, on average, and 0.5 eV too high on germanium. Barriers for holes were 0.7 eV too high on average, and Al₂O₃'s and HfO₂'s on silicon 0.9 to 2.3 eV too high. Nine of the alloy channels weren't compared, SiGe among them. The channel's gap, which the barrier for electrons subtracts, is unchecked, as are the density, the permittivity and the bonds.", "properties": {}}, "caveats": ["The potential feels no long-range field, and it sets where the ions near the interface end up, and so the interface's dipole. Melting eight pairs again in r²SCAN moved their mean barriers by up to 0.7 eV, and the standard errors leave that out.", "A stack has a gap if r²SCAN gives it over 0.3 eV at its one k-point. The others are averaged in, and the mean is unsound if they are the majority.", "By our own rule, a cell is partly crystallised if its cations' strongest Bragg peak is over half a perfect crystal's. Glassy ones have 0.15 to 0.4 of it, and some lie between.", "The hybrid's gaps of these glasses can miss those of real films by about 2 eV either way. Silica's is 9.9 eV against a measured 8.9 (Afanas'ev and Stesmans, 2000)."], "this_stack": {"electron_barrier_ev": 1.472, "hole_barrier_ev": 3.112, "r2scan_gap_at_one_k_point_ev": 0.886}, "mean_of_all_stacks": {"electron_barrier_ev": 1.813, "hole_barrier_ev": 2.77, "percent_with_a_gap": 100.0}, "partly_crystallised": false, "strongest_bragg_peak_of_the_cations": 0.276, "mean_atom_of_the_channel_faces": {"bonds_to_insulator_anions": 2.125, "bonds_to_insulator_cations": 0.0, "bonds_along_the_face": 0.0, "share_with_under_four_bonds": 0.0}, "largest_force_left_ev_angstrom": 0.723, "quench_ps": 13.8, "structure_from_learned_potential": {"lattice_angstrom": [[11.106, 0.0, 0.0], [0.0, 11.106, 0.0], [0.0, 0.0, 32.604]], "sites_fractional": [["Si", 0.9757, 0.9845, 0.4276], ["Ge", 0.2957, 0.2481, 0.429], ["Si", 0.0372, 0.5014, 0.4227], ["Ge", 0.2342, 0.7325, 0.4283], ["Si", 0.576, 0.9856, 0.4517], ["Ge", 0.7137, 0.2406, 0.4257], ["Si", 0.4743, 0.4884, 0.426], ["Ge", 0.7838, 0.7509, 0.4215], ["Si", 0.1422, 0.3602, 0.3846], ["Ge", 0.411, 0.1008, 0.3858], ["Si", 0.1225, 0.8808, 0.3864], ["Ge", 0.3703, 0.6228, 0.3825], ["Si", 0.6067, 0.3772, 0.3819], ["Ge", 0.8724, 0.1275, 0.3851], ["Si", 0.6219, 0.8759, 0.3891], ["Ge", 0.8975, 0.6121, 0.3793], ["Si", 0.004, 0.2488, 0.3424], ["Ge", 0.2513, 0.0066, 0.3435], ["Si", 0.0094, 0.7542, 0.3403], ["Ge", 0.246, 0.4969, 0.3397], ["Si", 0.4971, 0.2463, 0.3397], ["Ge", 0.7439, 0.999, 0.3423], ["Si", 0.5028, 0.7512, 0.3433], ["Ge", 0.7459, 0.4986, 0.3414], ["Si", 0.1223, 0.125, 0.2981], ["Ge", 0.3778, 0.375, 0.2981], ["Si", 0.1223, 0.625, 0.2981], ["Ge", 0.3778, 0.875, 0.2981], ["Si", 0.6223, 0.125, 0.2981], ["Ge", 0.8778, 0.375, 0.2981], ["Si", 0.6223, 0.625, 0.2981], ["Ge", 0.8778, 0.875, 0.2981], ["Si", 0.0027, 0.0, 0.2555], ["Ge", 0.2472, 0.25, 0.2555], ["Si", 0.0027, 0.5, 0.2555], ["Ge", 0.2472, 0.75, 0.2555], ["Si", 0.5027, 0.0, 0.2555], ["Ge", 0.7472, 0.25, 0.2555], ["Si", 0.5027, 0.5, 0.2555], ["Ge", 0.7472, 0.75, 0.2555], ["Si", 0.1223, 0.375, 0.2129], ["Ge", 0.3778, 0.125, 0.2129], ["Si", 0.1223, 0.875, 0.2129], ["Ge", 0.3778, 0.625, 0.2129], ["Si", 0.6223, 0.375, 0.2129], ["Ge", 0.8778, 0.125, 0.2129], ["Si", 0.6223, 0.875, 0.2129], ["Ge", 0.8778, 0.625, 0.2129], ["Si", 0.0027, 0.25, 0.1703], ["Ge", 0.2472, 0.0, 0.1703], ["Si", 0.0027, 0.75, 0.1703], ["Ge", 0.2472, 0.5, 0.1703], ["Si", 0.5027, 0.25, 0.1703], ["Ge", 0.7472, 0.0, 0.1703], ["Si", 0.5027, 0.75, 0.1703], ["Ge", 0.7472, 0.5, 0.1703], ["Si", 0.1223, 0.125, 0.1277], ["Ge", 0.3778, 0.375, 0.1277], ["Si", 0.1223, 0.625, 0.1277], ["Ge", 0.3778, 0.875, 0.1277], ["Si", 0.6223, 0.125, 0.1277], ["Ge", 0.8778, 0.375, 0.1277], ["Si", 0.6223, 0.625, 0.1277], ["Ge", 0.8778, 0.875, 0.1277], ["Si", 0.0014, 0.0053, 0.084], ["Ge", 0.2434, 0.2554, 0.0855], ["Si", 0.002, 0.5001, 0.0848], ["Ge", 0.2487, 0.7491, 0.085], ["Si", 0.5012, 0.9994, 0.0865], ["Ge", 0.7494, 0.2486, 0.0843], ["Si", 0.5047, 0.4999, 0.0832], ["Ge", 0.7443, 0.7479, 0.0841], ["Si", 0.1073, 0.3649, 0.0421], ["Ge", 0.3782, 0.1274, 0.0456], ["Si", 0.1184, 0.8753, 0.0437], ["Ge", 0.3829, 0.6295, 0.0407], ["Si", 0.6243, 0.371, 0.0406], ["Ge", 0.8811, 0.1291, 0.0391], ["Si", 0.6075, 0.8664, 0.0436], ["Ge", 0.873, 0.6238, 0.0412], ["Si", 0.9271, 0.2448, 0.978], ["Ge", 0.2638, 0.9853, 0.003], ["Si", 0.0112, 0.7393, 0.0021], ["Ge", 0.2216, 0.5212, 0.0066], ["Si", 0.5172, 0.2266, 0.0017], ["Ge", 0.7277, 0.0037, 0.0061], ["Si", 0.4796, 0.7686, 0.9947], ["Ge", 0.7706, 0.4735, 0.996], ["O", 0.7339, 0.4806, 0.9431], ["O", 0.9373, 0.4219, 0.6529], ["O", 0.7811, 0.6314, 0.7816], ["O", 0.6084, 0.7622, 0.622], ["O", 0.7615, 0.331, 0.4677], ["O", 0.9641, 0.6939, 0.6099], ["Y", 0.31, 0.1502, 0.7425], ["O", 0.8343, 0.9151, 0.5832], ["O", 0.7532, 0.2379, 0.7775], ["O", 0.5361, 0.718, 0.9531], ["Y", 0.0789, 0.8789, 0.83], ["O", 0.1783, 0.5393, 0.8187], ["O", 0.4403, 0.962, 0.4671], ["O", 0.3899, 0.3838, 0.4494], ["O", 0.832, 0.2129, 0.9416], ["O", 0.2447, 0.4839, 0.953], ["O", 0.2977, 0.7557, 0.4764], ["Y", 0.6594, 0.1057, 0.9176], ["O", 0.4655, 0.8134, 0.8106], ["Y", 0.696, 0.505, 0.4977], ["O", 0.7197, 0.9431, 0.7854], ["O", 0.9652, 0.9813, 0.8724], ["O", 0.9941, 0.0523, 0.4715], ["O", 0.5805, 0.385, 0.5364], ["Y", 0.8392, 0.3623, 0.8888], ["O", 0.6949, 0.4703, 0.7079], ["O", 0.7409, 0.7142, 0.8731], ["Y", 0.078, 0.1098, 0.9026], ["O", 0.6129, 0.1198, 0.988], ["Y", 0.1023, 0.635, 0.9173], ["O", 0.1714, 0.2987, 0.6306], ["Y", 0.4154, 0.515, 0.726], ["O", 0.3916, 0.2837, 0.6975], ["O", 0.1189, 0.6416, 0.9897], ["Y", 0.7248, 0.3624, 0.6544], ["Y", 0.6424, 0.2015, 0.5621], ["O", 0.2282, 0.4848, 0.6987], ["O", 0.3119, 0.6702, 0.7615], ["O", 0.9322, 0.4272, 0.8135], ["O", 0.4754, 0.0284, 0.8893], ["Y", 0.4893, 0.7665, 0.4978], ["O", 0.2519, 0.7441, 0.8877], ["Y", 0.8467, 0.8508, 0.9051], ["O", 0.4497, 0.2696, 0.9605], ["O", 0.8554, 0.5395, 0.5414], ["O", 0.9897, 0.4905, 0.7288], ["Y", 0.5397, 0.5208, 0.5886], ["O", 0.0032, 0.7287, 0.7939], ["Y", 0.0882, 0.3484, 0.6896], ["Y", 0.9409, 0.2462, 0.491], ["Y", 0.8229, 0.443, 0.758], ["O", 0.1407, 0.157, 0.7053], ["O", 0.9702, 0.7781, 0.9568], ["Y", 0.6358, 0.6471, 0.6778], ["O", 0.7276, 0.9839, 0.8711], ["O", 0.7004, 0.1778, 0.6797], ["Y", 0.4921, 0.9094, 0.6051], ["O", 0.9756, 0.9811, 0.7835], ["Y", 0.6105, 0.3141, 0.8162], ["O", 0.4963, 0.1455, 0.8096], ["Y", 0.029, 0.869, 0.5871], ["Y", 0.1233, 0.6186, 0.7544], ["Y", 0.9315, 0.3968, 0.5858], ["Y", 0.8553, 0.8103, 0.7526], ["Y", 0.8162, 0.0522, 0.6369], ["O", 0.8803, 0.8762, 0.4413], ["O", 0.5348, 0.691, 0.7339], ["Y", 0.5747, 0.9664, 0.8302], ["O", 0.7072, 0.4718, 0.8521], ["Y", 0.1051, 0.3666, 0.8361], ["O", 0.4843, 0.5911, 0.8574], ["Y", 0.7725, 0.706, 0.5834], ["Y", 0.6974, 0.0814, 0.7373], ["Y", 0.4073, 0.8466, 0.7464], ["Y", 0.5071, 0.1532, 0.6626], ["Y", 0.1871, 0.1035, 0.6244], ["O", 0.9794, 0.446, 0.4639], ["O", 0.847, 0.9854, 0.7055], ["O", 0.6222, 0.125, 0.4505], ["O", 0.4195, 0.8707, 0.5473], ["Y", 0.9529, 0.6278, 0.6717], ["O", 0.9687, 0.8056, 0.5263], ["O", 0.8068, 0.2476, 0.6035], ["O", 0.4386, 0.1602, 0.5445], ["O", 0.8052, 0.7213, 0.6952], ["Y", 0.6189, 0.5967, 0.9035], ["O", 0.2227, 0.2593, 0.8898], ["Y", 0.3258, 0.6573, 0.8326], ["O", 0.5213, 0.4609, 0.7808], ["O", 0.4648, 0.5437, 0.6588], ["Y", 0.8349, 0.9527, 0.5109], ["O", 0.061, 0.2219, 0.9598], ["O", 0.2447, 0.9593, 0.7518], ["O", 0.7077, 0.2223, 0.8664], ["O", 0.7557, 0.9587, 0.955], ["O", 0.62, 0.0548, 0.6105], ["O", 0.0007, 0.4895, 0.8902], ["O", 0.2316, 0.0384, 0.9519], ["O", 0.046, 0.7658, 0.7122], ["Y", 0.3393, 0.3986, 0.6402], ["O", 0.1115, 0.621, 0.4426], ["Y", 0.5963, 0.6335, 0.8001], ["O", 0.2628, 0.2042, 0.4806], ["Y", 0.9693, 0.6358, 0.498], ["O", 0.2357, 0.2387, 0.7988], ["O", 0.9734, 0.2241, 0.8617], ["O", 0.6113, 0.6497, 0.5407], ["O", 0.9077, 0.385, 0.9913], ["O", 0.7986, 0.1374, 0.5238], ["Y", 0.8967, 0.6114, 0.8389], ["Y", 0.0563, 0.9773, 0.7161], ["Y", 0.3328, 0.1517, 0.8477], ["O", 0.0288, 0.3083, 0.5416], ["O", 0.7227, 0.5399, 0.6198], ["O", 0.0251, 0.0007, 0.6418], ["O", 0.5441, 0.3193, 0.6225], ["O", 0.7914, 0.6681, 0.4692], ["O", 0.5346, 0.5714, 0.4616], ["O", 0.3645, 0.0287, 0.64], ["Y", 0.3858, 0.334, 0.5224], ["O", 0.9978, 0.7456, 0.8755], ["O", 0.2188, 0.0011, 0.8654], ["Y", 0.3164, 0.0253, 0.5184], ["O", 0.6526, 0.9044, 0.4858], ["Y", 0.3361, 0.907, 0.9115], ["O", 0.4992, 0.0327, 0.7237], ["Y", 0.2538, 0.2914, 0.9534], ["Y", 0.8538, 0.0923, 0.8281], ["O", 0.3736, 0.8698, 0.9814], ["O", 0.1757, 0.0009, 0.567], ["O", 0.3586, 0.4516, 0.5744]]}, "structure_after_r2scan": {"lattice_angstrom": [[11.106, 0.0, 0.0], [0.0, 11.106, 0.0], [0.0, 0.0, 32.604]], "sites_fractional": [["Si", 0.9758, 0.9816, 0.4258], ["Ge", 0.3037, 0.2439, 0.4284], ["Si", 0.0393, 0.4971, 0.4209], ["Ge", 0.2367, 0.7277, 0.4272], ["Si", 0.5818, 0.978, 0.4501], ["Ge", 0.7163, 0.2353, 0.4243], ["Si", 0.4775, 0.484, 0.4246], ["Ge", 0.7881, 0.7455, 0.4201], ["Si", 0.1459, 0.3541, 0.3847], ["Ge", 0.4142, 0.0956, 0.3843], ["Si", 0.1256, 0.8781, 0.3865], ["Ge", 0.3722, 0.6196, 0.3816], ["Si", 0.6094, 0.3721, 0.3812], ["Ge", 0.8744, 0.126, 0.3838], ["Si", 0.6271, 0.8693, 0.3884], ["Ge", 0.9006, 0.6083, 0.3778], ["Si", 0.0047, 0.2491, 0.3417], ["Ge", 0.2509, 0.006, 0.3426], ["Si", 0.01, 0.7538, 0.3399], ["Ge", 0.2453, 0.4946, 0.3393], ["Si", 0.4952, 0.2449, 0.339], ["Ge", 0.7437, 0.9969, 0.3417], ["Si", 0.5031, 0.7506, 0.3426], ["Ge", 0.7455, 0.497, 0.3408], ["Si", 0.1223, 0.125, 0.2981], ["Ge", 0.3778, 0.375, 0.2981], ["Si", 0.1223, 0.625, 0.2981], ["Ge", 0.3778, 0.875, 0.2981], ["Si", 0.6223, 0.125, 0.2981], ["Ge", 0.8778, 0.375, 0.2981], ["Si", 0.6223, 0.625, 0.2981], ["Ge", 0.8778, 0.875, 0.2981], ["Si", 0.0027, 0.0, 0.2555], ["Ge", 0.2472, 0.25, 0.2555], ["Si", 0.0027, 0.5, 0.2555], ["Ge", 0.2472, 0.75, 0.2555], ["Si", 0.5027, 0.0, 0.2555], ["Ge", 0.7472, 0.25, 0.2555], ["Si", 0.5027, 0.5, 0.2555], ["Ge", 0.7472, 0.75, 0.2555], ["Si", 0.1223, 0.375, 0.2129], ["Ge", 0.3778, 0.125, 0.2129], ["Si", 0.1223, 0.875, 0.2129], ["Ge", 0.3778, 0.625, 0.2129], ["Si", 0.6223, 0.375, 0.2129], ["Ge", 0.8778, 0.125, 0.2129], ["Si", 0.6223, 0.875, 0.2129], ["Ge", 0.8778, 0.625, 0.2129], ["Si", 0.0027, 0.25, 0.1703], ["Ge", 0.2472, 0.0, 0.1703], ["Si", 0.0027, 0.75, 0.1703], ["Ge", 0.2472, 0.5, 0.1703], ["Si", 0.5027, 0.25, 0.1703], ["Ge", 0.7472, 0.0, 0.1703], ["Si", 0.5027, 0.75, 0.1703], ["Ge", 0.7472, 0.5, 0.1703], ["Si", 0.1223, 0.125, 0.1277], ["Ge", 0.3778, 0.375, 0.1277], ["Si", 0.1223, 0.625, 0.1277], ["Ge", 0.3778, 0.875, 0.1277], ["Si", 0.6223, 0.125, 0.1277], ["Ge", 0.8778, 0.375, 0.1277], ["Si", 0.6223, 0.625, 0.1277], ["Ge", 0.8778, 0.875, 0.1277], ["Si", 0.9998, 0.0053, 0.084], ["Ge", 0.2409, 0.2603, 0.086], ["Si", 0.0006, 0.5005, 0.0845], ["Ge", 0.2482, 0.7498, 0.0852], ["Si", 0.499, 0.0005, 0.0865], ["Ge", 0.7478, 0.2493, 0.0839], ["Si", 0.5013, 0.502, 0.0828], ["Ge", 0.7444, 0.7474, 0.084], ["Si", 0.1024, 0.3643, 0.0413], ["Ge", 0.3739, 0.1308, 0.0463], ["Si", 0.1165, 0.8738, 0.0439], ["Ge", 0.3749, 0.6277, 0.0389], ["Si", 0.6212, 0.3725, 0.0401], ["Ge", 0.8773, 0.1269, 0.0386], ["Si", 0.6065, 0.8667, 0.0437], ["Ge", 0.8749, 0.6253, 0.0399], ["Si", 0.9219, 0.2379, 0.9775], ["Ge", 0.2575, 0.9903, 0.0044], ["Si", 0.0097, 0.7445, 1.0], ["Ge", 0.2079, 0.5258, 0.0042], ["Si", 0.5143, 0.2256, 0.0022], ["Ge", 0.7242, 0.9998, 0.0048], ["Si", 0.471, 0.7753, 0.9968], ["Ge", 0.7693, 0.4738, 0.9956], ["O", 0.7269, 0.4903, 0.9426], ["O", 0.9485, 0.4093, 0.6488], ["O", 0.7948, 0.6317, 0.7785], ["O", 0.6074, 0.7343, 0.6203], ["O", 0.7618, 0.3256, 0.4666], ["O", 0.972, 0.681, 0.608], ["Y", 0.3126, 0.1476, 0.7463], ["O", 0.8417, 0.9038, 0.5828], ["O", 0.7683, 0.2235, 0.7813], ["O", 0.5161, 0.7349, 0.9516], ["Y", 0.0953, 0.8613, 0.8367], ["O", 0.2, 0.5323, 0.8372], ["O", 0.4458, 0.9542, 0.4655], ["O", 0.3934, 0.3809, 0.4486], ["O", 0.8295, 0.1991, 0.9405], ["O", 0.2394, 0.4769, 0.952], ["O", 0.3024, 0.7477, 0.4752], ["Y", 0.6463, 0.108, 0.9186], ["O", 0.4847, 0.8019, 0.8086], ["Y", 0.6971, 0.4995, 0.4968], ["O", 0.7423, 0.938, 0.7875], ["O", 0.9735, 0.9721, 0.8723], ["O", 0.9946, 0.0495, 0.4698], ["O", 0.5877, 0.3775, 0.5371], ["Y", 0.8268, 0.3559, 0.8932], ["O", 0.7192, 0.4616, 0.7082], ["O", 0.7373, 0.7147, 0.8722], ["Y", 0.0767, 0.1093, 0.9025], ["O", 0.612, 0.1207, 0.9891], ["Y", 0.1217, 0.6087, 0.9085], ["O", 0.1932, 0.2739, 0.6317], ["Y", 0.4174, 0.5111, 0.7276], ["O", 0.4075, 0.2528, 0.6986], ["O", 0.1104, 0.6463, 0.9812], ["Y", 0.7316, 0.3479, 0.6549], ["Y", 0.6449, 0.1918, 0.5641], ["O", 0.2444, 0.4579, 0.6985], ["O", 0.3097, 0.6539, 0.7639], ["O", 0.9939, 0.4609, 0.8001], ["O", 0.4782, 0.0162, 0.8881], ["Y", 0.4946, 0.7593, 0.4959], ["O", 0.2539, 0.7537, 0.8812], ["Y", 0.846, 0.8544, 0.9056], ["O", 0.4469, 0.2624, 0.96], ["O", 0.8546, 0.5394, 0.5394], ["O", 0.9942, 0.484, 0.7224], ["Y", 0.5451, 0.5191, 0.5893], ["O", 0.0154, 0.7216, 0.798], ["Y", 0.0957, 0.3361, 0.6868], ["Y", 0.9396, 0.2418, 0.4898], ["Y", 0.836, 0.4357, 0.7611], ["O", 0.1408, 0.1544, 0.7115], ["O", 0.9511, 0.8091, 0.9614], ["Y", 0.6475, 0.6321, 0.679], ["O", 0.7356, 0.005, 0.8696], ["O", 0.7139, 0.1637, 0.68], ["Y", 0.5031, 0.8913, 0.6035], ["O", 0.0013, 0.9675, 0.7843], ["Y", 0.6151, 0.3076, 0.8156], ["O", 0.4996, 0.1331, 0.8076], ["Y", 0.0357, 0.8566, 0.5853], ["Y", 0.1153, 0.5949, 0.7608], ["Y", 0.9231, 0.3953, 0.5839], ["Y", 0.8735, 0.8017, 0.7513], ["Y", 0.8288, 0.0425, 0.6364], ["O", 0.8806, 0.8737, 0.4395], ["O", 0.5402, 0.677, 0.7334], ["Y", 0.5856, 0.9606, 0.8295], ["O", 0.7474, 0.4577, 0.8358], ["Y", 0.1112, 0.3585, 0.839], ["O", 0.5047, 0.5794, 0.8586], ["Y", 0.7798, 0.694, 0.5828], ["Y", 0.7143, 0.0692, 0.7375], ["Y", 0.4212, 0.8365, 0.7452], ["Y", 0.5198, 0.1248, 0.6644], ["Y", 0.2027, 0.0831, 0.6223], ["O", 0.9785, 0.4429, 0.4619], ["O", 0.8656, 0.9785, 0.7069], ["O", 0.6266, 0.1177, 0.4487], ["O", 0.4282, 0.8642, 0.5456], ["Y", 0.9619, 0.6181, 0.6717], ["O", 0.975, 0.8006, 0.5243], ["O", 0.8109, 0.2347, 0.6036], ["O", 0.4429, 0.1526, 0.5454], ["O", 0.8134, 0.7201, 0.6916], ["Y", 0.6126, 0.6162, 0.9092], ["O", 0.2212, 0.2548, 0.8923], ["Y", 0.346, 0.6503, 0.8324], ["O", 0.5253, 0.4547, 0.7814], ["O", 0.4791, 0.5246, 0.6607], ["Y", 0.8392, 0.9472, 0.5101], ["O", 0.0559, 0.2162, 0.9592], ["O", 0.264, 0.9546, 0.747], ["O", 0.6539, 0.2606, 0.8782], ["O", 0.7364, 0.9516, 0.9532], ["O", 0.6312, 0.0363, 0.6108], ["O", 0.9895, 0.477, 0.8874], ["O", 0.2301, 0.0416, 0.9524], ["O", 0.0514, 0.7486, 0.7156], ["Y", 0.36, 0.3728, 0.6422], ["O", 0.114, 0.616, 0.4411], ["Y", 0.6134, 0.6236, 0.8005], ["O", 0.2753, 0.1974, 0.48], ["Y", 0.9716, 0.6308, 0.496], ["O", 0.245, 0.2361, 0.8031], ["O", 0.9643, 0.2244, 0.86], ["O", 0.6133, 0.6428, 0.5397], ["O", 0.899, 0.3821, 0.9837], ["O", 0.8008, 0.1307, 0.5234], ["Y", 0.9013, 0.6055, 0.8394], ["Y", 0.0734, 0.9686, 0.7178], ["Y", 0.3454, 0.152, 0.852], ["O", 0.0247, 0.3087, 0.5403], ["O", 0.7323, 0.5213, 0.6176], ["O", 0.0381, 0.9883, 0.6406], ["O", 0.5532, 0.2959, 0.6236], ["O", 0.7931, 0.6646, 0.4681], ["O", 0.538, 0.5667, 0.4603], ["O", 0.3767, 0.003, 0.6395], ["Y", 0.3945, 0.3272, 0.523], ["O", 0.9983, 0.7341, 0.8802], ["O", 0.2243, 0.0048, 0.867], ["Y", 0.3248, 0.0182, 0.5169], ["O", 0.6578, 0.8988, 0.4849], ["Y", 0.337, 0.9055, 0.9134], ["O", 0.5296, 0.0004, 0.7221], ["Y", 0.2496, 0.2826, 0.9565], ["Y", 0.8742, 0.0735, 0.8231], ["O", 0.366, 0.8763, 0.984], ["O", 0.1841, 0.9874, 0.565], ["O", 0.3692, 0.4393, 0.5764]]}, "definitions": "The barrier for holes is the channel's valence edge less the insulator's, and that for electrons is the insulator's conduction edge less the channel's. By our own rule, the glass's valence edge passes over one filled level for every 20 anions, which in oxides usually puts it 0.2 to 0.7 eV under the highest, and with nitrogen can put it further. Its conduction edge passes over up to as many empty levels that are spread over fewer than ten atoms.", "run_times": ["r²SCAN and HSE06 on the channel's crystal in our DFT code (8 atoms): 40 s on 16 vCPUs (AMD EPYC).", "melt, quench and vibrations of the glass with PET-MAD, 6 runs (100 atoms): 794 to 1,457 s each on 4 vCPUs (AMD EPYC, Intel Xeon).", "r²SCAN relaxation of the glass in our DFT code, 6 runs (100 atoms): 71 to 793 s each on 16 vCPUs (AMD EPYC, Intel Xeon).", "levels of the glass in our DFT code, once with HSE06 and twice with dielectric-dependent PBE0, 6 runs (100 atoms): 268 to 374 s each on 16 vCPUs (AMD EPYC, Intel Xeon).", "melt and quench of the insulator on the channel with PET-MAD, 10 runs (219 atoms): 549 to 1,257 s each on 16 vCPUs (AMD EPYC, Intel Xeon).", "r²SCAN relaxation of the stack in our DFT code, 10 runs (219 atoms): 141 to 454 s each on 16 vCPUs (AMD EPYC, Intel Xeon)."]}